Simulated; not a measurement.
{"formula": "ZrTa(PO4)3", "space_group": "R3c", "property": "large polarons", "method": {"name": "r²SCAN, by Fröhlich's model and Feynman's solution of it, from the band masses, the Born charges and the vibrations at Γ", "program": "dft", "known_error": "In our tests on six simple semiconductors and halides, the electrons' coupling lay within 20% of the value that follows from measurements in five (listed by Devreese, arXiv:cond-mat/0004497) and was half of it in CuCl (whose measured phonon we took from memory), and holes, edges of d or f bands and compounds of Pb, Bi or Po weren't tested."}, "notes": ["Spin–orbit coupling is left out. Where an edge is made of the levels of Ta, other than s levels, it can change that carrier's mass severalfold, and the other values change with the mass.", "Masses are in electron masses, at the polar phonons' energy from each band edge, and α is the Fröhlich coupling. The model leaves out short-range forces, which can trap a carrier whatever its α.", "Here k is in the reciprocal vectors of the cell that is given.", "The remaining notes are on the crystal's structure and ground state.", "In a wide-gap oxide of Ti, V, Nb, Ta, Mo or W, the gap in r²SCAN is typically 0 to 15% below the measured edge of absorption, by our tests.", "With spin–orbit coupling a gap in r²SCAN is usually too narrow, so it needn't be nearer the real one than the gap without."], "structure": {"cell": {"a": 8.803, "c": 22.515}, "sites": [["Zr", "6a", 0, 0, -0.0003], ["Ta", "6a", 0, 0, 0.2171], ["P", "18b", 0.0585, 0.3797, 0.2767], ["O", "18b", 0.0198, 0.1953, 0.5556], ["O", "18b", 0.047, 0.1998, 0.2671], ["O", "18b", 0.1411, 0.458, 0.6201], ["O", "18b", 0.1759, 0.466, 0.3317]], "relaxed_in": "r²SCAN", "starting_structure": "a guess, made by putting other elements into another crystal's structure, and relaxing or resizing it with learned potentials"}, "values": {"electron_frohlich_coupling": 5.64, "electron_polaron_binding_meV": null, "electron_polaron_mass_m_e": null, "hole_frohlich_coupling": 8.84, "hole_polaron_binding_meV": null, "hole_polaron_mass_m_e": null, "mean_longitudinal_polar_phonon_meV": 85}, "ground_state": {"method": "r²SCAN", "program": "dft", "energy_above_hull_meV_per_atom": 0, "magnetic_order": "none"}, "notes_on_the_results": {"notes": ["ε∞ is 2.97 and ε₀ is 9.39, and 1/ε∞ − 1/ε₀, as a mean over directions, is 0.230. The longitudinal polar modes that screen most lie between 50 and 155 meV. One mean stands for them only roughly.", "Electrons, at the zone-boundary point k = (0, 0.5, 1): the conductivity mass is 4.2, and α uses ⟨√m⟩² = 3.4. Summed over the polar modes, α is 5.64, and with a mean phonon of 85 meV the length √(ħ/2mω) is 3.6 Å. The polaron is bound by 527 meV, and its mass is 38. With the band's anisotropy, the coupling adds to the polaron's mass, to first order, as α = 7.20 would in a round band. By direction and band, the masses run from about 1.6 to 15 or more, so one mass stands for them only roughly. The polaron's binding and mass count as no value, since so strongly coupled a carrier may well trap itself and hop, which a large polaron's model doesn't describe. Many carriers would lie further from the edge than the band was followed, so the conductivity mass and the polaron's mass are rough.", "Holes, at the zone-boundary point k = (0, 0.5, 1): the conductivity mass is 8.8, and α uses ⟨√m⟩² = 8.5. Summed over the polar modes, α is 8.84, and with a mean phonon of 85 meV the length √(ħ/2mω) is 2.3 Å. The polaron is bound by 946 meV, and its mass is 990. With the band's anisotropy, the coupling adds to the polaron's mass, to first order, as α = 11.67 would in a round band. By direction and band, the masses run from about 2.9 to 130 or more, so one mass stands for them only roughly. The polaron's binding and mass count as no value, since so strongly coupled a carrier may well trap itself and hop, which a large polaron's model doesn't describe. Many carriers would lie further from the edge than the band was followed, so the conductivity mass and the polaron's mass are rough.", "Each band within 0.12 eV of an edge is calculated out to 0.4 Å⁻¹ from it, and interpolated smoothly between the calculated directions. The conductivity mass is from the carriers' mean squared speed in those bands, by Boltzmann's weights. Their kT is set to two fifths of the phonons' energy, so that a parabolic band's current would be carried at that energy.", "For the coupling and the range of masses, a band is taken as a parabola in each direction, which understates α and the polaron's mass where it flattens further out. Where it doesn't reach the phonons' energy, the parabola is fitted where it comes nearest to that, and is rough. In the coupling, a split-off band counts by its Boltzmann factor at 300 K, or is left out if it's over 0.04 eV away and flat in some direction. A polaron's mass is the conductivity mass times the factor that Feynman's whole solution gives for the ellipsoid that best fits its band."]}, "run_times": {"this_property": ["r²SCAN DFPT Γ-point phonons, permittivity and Born charges with their ground state (34 atoms, 25 k-points, further k-points of its own for the field's response): 94 s on 16 vCPUs (Intel Xeon).", "r²SCAN single point with band energies (34 atoms, 25 k-points, bands at 98 k-points): 60 s on 16 vCPUs (AMD EPYC).", "Together these used 41 vCPU-minutes."]}}